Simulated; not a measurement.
{"formula": "RbGe3TaO9", "space_group": "P-6c2", "property": "large polarons", "method": {"name": "r²SCAN, by Fröhlich's model and Feynman's solution of it, from the band masses, the Born charges and the vibrations at Γ", "program": "dft", "known_error": "In our tests on six simple semiconductors and halides, the electrons' coupling lay within 20% of the value that follows from measurements in five (listed by Devreese, arXiv:cond-mat/0004497) and was half of it in CuCl (whose measured phonon we took from memory), and holes, edges of d or f bands and compounds of Pb, Bi or Po weren't tested."}, "notes": ["Spin–orbit coupling is left out. Where an edge is made of the levels of Ta, other than s levels, it can change that carrier's mass severalfold, and the other values change with the mass.", "Masses are in electron masses, at the polar phonons' energy from each band edge, and α is the Fröhlich coupling. The model leaves out short-range forces, which can trap a carrier whatever its α.", "The remaining notes are on the crystal's structure and ground state.", "In a wide-gap oxide of Ti, V, Nb, Ta, Mo or W, the gap in r²SCAN is typically 0 to 15% below the measured edge of absorption, by our tests."], "values": {"electron_frohlich_coupling": 2.64, "electron_polaron_binding_meV": 168, "electron_polaron_mass_m_e": 1.0, "hole_frohlich_coupling": 7.58, "hole_polaron_binding_meV": null, "hole_polaron_mass_m_e": null, "mean_longitudinal_polar_phonon_meV": 61}, "structure": {"cell": {"a": 7.071, "c": 10.194}, "sites": [["Rb", "2a", 0, 0, 0], ["Ge", "6k", 0.4539, 0.0441, 0.25], ["Ta", "2c", "1/3", "2/3", 0], ["O", "6k", 0.4031, 0.2641, 0.25], ["O", "12l", 0.1059, 0.4355, 0.1104]], "relaxed_in": "r²SCAN", "starting_structure": "a measured one from the Crystallography Open Database"}, "ground_state": {"method": "r²SCAN", "program": "dft", "energy_above_hull_meV_per_atom": 7, "magnetic_order": "none"}, "notes_on_the_results": {"notes": ["ε∞ is 3.02 and ε₀ is 9.02, and 1/ε∞ − 1/ε₀, as a mean over directions, is 0.219. The longitudinal polar modes that screen most lie between 29 and 115 meV. One mean stands for them only roughly.", "Electrons, at Γ: the conductivity mass is 0.59, and α uses ⟨√m⟩² = 0.59. Summed over the polar modes, α is 2.64, and with a mean phonon of 61 meV the length √(ħ/2mω) is 10.3 Å. The polaron is bound by 168 meV, and its mass is 1.0.", "Holes, at M: the conductivity mass is 3.5, and α uses ⟨√m⟩² = 4.9. Summed over the polar modes, α is 7.58, and with a mean phonon of 61 meV the length √(ħ/2mω) is 3.6 Å. The polaron is bound by 553 meV, and its mass is 200. With the band's anisotropy, the coupling adds to the polaron's mass, to first order, as α = 11.49 would in a round band. By direction and band, the masses run from about 1.4 to 24 or more, so one mass stands for them only roughly. The polaron's binding and mass count as no value, since so strongly coupled a carrier may well trap itself and hop, which a large polaron's model doesn't describe.", "Each band within 0.12 eV of an edge is calculated out to 0.4 Å⁻¹ from it, and interpolated smoothly between the calculated directions. The conductivity mass is from the carriers' mean squared speed in those bands, by Boltzmann's weights. Their kT is set to two fifths of the phonons' energy, so that a parabolic band's current would be carried at that energy.", "For the coupling and the range of masses, a band is taken as a parabola in each direction, which understates α and the polaron's mass where it flattens further out. Where it doesn't reach the phonons' energy, the parabola is fitted where it comes nearest to that, and is rough. In the coupling, a split-off band counts by its Boltzmann factor at 300 K, or is left out if it's over 0.04 eV away and flat in some direction. A polaron's mass is the conductivity mass times the factor that Feynman's whole solution gives for the ellipsoid that best fits its band."]}, "run_times": {"this_property": ["r²SCAN DFPT Γ-point phonons, permittivity and Born charges with their ground state (28 atoms, 48 k-points, further k-points of its own for the field's response): 55 s on 16 vCPUs (AMD EPYC).", "r²SCAN single point with band energies, 2 runs (28 atoms, 48 k-points): 12 s (bands at 42 k-points) and 13 s (bands at 49 k-points) on 16 vCPUs (AMD EPYC).", "Together these used 21 vCPU-minutes."]}}